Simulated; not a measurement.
{"formula": "Ca2Rh4InGe3", "space_group": "P-4m2", "property": "optical response and colour of a metal", "method": {"name": "r²SCAN", "program": "dft", "known_error": "In our tests on 21 metals, its reflectance near 633 nm missed the measured one by 4 percentage points in the median, but by 19 to 28 in copper, TiN and AuAl₂, and in an earlier test by 38 in VN."}, "notes": ["The spectrum is that of independent particles, without local fields or spin–orbit coupling. The free electrons' damping isn't calculated, but taken as 0.1 eV. The transitions between bands are smeared by 0.1 eV, and their lifetimes, which would smooth peaks and dips, are left out.", "A reflectance is a flat surface's at normal incidence, and the colour is that of its mirror reflection in daylight. They and ε are means over polarisations. The film is free-standing and has that mean ε, and the sunlight is AM1.5G. The sphere is far smaller than the wavelength, and a value for a range is a mean over photon energy.", "The lowest plasmon is taken as the first energy at which ε₁ rises through zero with an ε₂ under 2, or under 5 if that zero is sharp. The strongest peak of energy loss can lie far higher. Over 8 eV ε₁ often grazes zero, so the plasmon can be many eV wide, and another zero could have counted. Its energy hasn't been tested against measurement."], "values": {"unscreened_plasma_energy_of_free_electrons_eV": 3.86, "least_unscreened_plasma_energy_over_polarisations_eV": 3.3, "polarisation_of_plasmon_and_onset": "across c", "lowest_plasmon_eV": 13.5, "interband_onset_eV": null, "reflectance_percent": {"450 nm": 51, "550 nm": 56, "633 nm": 61, "650 nm": 62}, "permittivity_at_633_nm": {"ε1": -6.4, "ε2": 16}, "interband_ε2": {"0.5 eV": 85, "0.75 eV": 51, "1 eV": 35, "1.25 eV": 30, "1.5 eV": 22, "2 eV": 16, "3 eV": 7.9, "5 eV": 6.0}, "plasmonic_quality_−ε1/ε2_at_633_nm": 0.39, "colour_CIELAB": {"L*": 80, "a*": 1, "b*": 6, "C*": 6}, "sunlight_absorbed_by_an_opaque_piece_percent": 39, "daylight_through_a_10_nm_film_percent": 31, "width_of_hyperbolic_range_eV": 0.0, "absorption_of_a_small_sphere_in_water_um2_per_um3": {"400 to 700 nm": 24, "700 to 1350 nm": 5.3}, "mean_interband_ε2_from_800_to_2500_nm": 41}, "structure": {"cell": {"a": 4.216, "c": 10.43}, "sites": [["Ca", "2g", 0, 0.5, 0.2418], ["Rh", "1a", 0, 0, 0], ["Rh", "1b", 0.5, 0.5, 0], ["Rh", "2g", 0, 0.5, 0.6463], ["In", "1c", 0.5, 0.5, 0.5], ["Ge", "1d", 0, 0, 0.5], ["Ge", "2g", 0, 0.5, 0.8785]], "relaxed_in": "r²SCAN", "starting_structure": "a calculated one from the Alexandria database"}, "ground_state": {"method": "r²SCAN", "program": "dft", "energy_above_hull_meV_per_atom": 52, "magnetic_order": "none"}, "notes_on_the_results": {"notes": ["The free electrons' plasma energy is 3.86 eV (4.1 across c and 3.3 along c). The plasmon is given for light polarised across c, where the crystal conducts best. That polarisation's ε₁ first rises through zero at 1.46 eV, but with an ε₂ of 21 that is too damped to count as a plasmon. The lowest zero that is sharp, or has little loss, is the plasmon at 13.50 eV.", "Up to 8 eV, the mean ε₂ of the transitions between bands has a local peak of 99 at 0.4 eV. For light polarised across c, the ε₂ of the transitions between bands is already over 1 at 0.3 eV, the lowest energy that is looked at, so no onset is given. A clear window, in which it stays under 1 just above the plasmon, is looked for only where the plasmon lies under 5 eV.", "At 633 nm, by axis, ε is −4.4 + 19i across c and −10 + 11i along c. Depending on the polarisation, it reflects 58% across c and 68% along c, a contrast of 10 points.", "The absorption of a small sphere of it in water has no strong, clear peak between 0.5 and 5 eV, but rises to 60 μm² per μm³ by 5 eV. The sphere's plasmon needs ε₁ near −3.5 and a small ε₂.", "From 5.00 eV to 6.27 eV, ε₁ is negative for one polarisation and positive for another, and that is the widest of several such stretches. But to count as hyperbolic it has to be larger in size than ε₂ in both, and no such range is 0.05 eV wide. Within that stretch it comes nearest at 5.24 eV, where ε is 1.5 + 5.4i across c and −0.77 + 6.1i along c."]}, "run_times": {"this_property": ["r²SCAN single point with independent-particle optics (10 atoms, 300 k-points, 75-point k-mesh for the optics, 160 bands, k·p interpolation between the k-points): 1.8 min on 4 vCPUs (AMD EPYC)."]}}